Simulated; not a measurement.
{"formula": "Y2(CN2)3", "space_group": "R-3c", "property": "doping limits", "method": {"name": "r²SCAN supercells of the charged native defects, at one k-point, corrected for their size, and set against HSE06's band edges", "program": "VASP 6.6.1, with our DFT code for the band edges and the permittivity, and pydefect 0.10.1 for the correction", "known_error": "Where two crystals' limits differed by 0.75 eV or more, the one with the lower value had reached the higher measured carrier density in 26 of 26 p-type pairs, mostly against three oxides, and 36 of 47 n-type ones, and in wide gaps the limits can be too hopeful by 0.7 eV or more."}, "notes": ["The limits are from vacancies of Y, C and N; the vacancy of a whole CN₂ ion; interstitial Y, C and N; the antisites N on Y, N on C, Y on N and C on N. Net charges are in brackets, with any spin. With its electrons paired, each is taken at its usual charges, or, if it has none, at growing charges of both signs, up to one that is too great for it, and beyond 4 only as far as its ions' full charges lead. Unpaired electrons are tried where one of those states has a level for them. A listed state needn't be the defect's stable one anywhere in the gap, and at a high charge may include carriers that the host traps beside it. No molecular ion was calculated as an interstitial. The supercell has 66 atoms, and its images lie 10.6 Å apart. There, at one mean-value k-point, away from Γ, VASP relaxed 71 defect structures with PBEsol, and then, with r²SCAN, each defect's best at each charge that it held. A relaxation stops, often at its first step in the second functional, once it is predicted to gain under 4 meV more in the first or 8 meV in the second, and that gain is counted. One that runs out of steps may have up to 50 meV left. The size correction (after Kumagai and Oba) uses a static permittivity of 6.0 to 12.7 by axis.", "A limit is the Fermi level at which the first of these native defects costs nothing, and says nothing of whether a dopant dissolves or is shallow.", "The remaining notes are on the crystal's structure and ground state.", "The gap in r²SCAN is typically 20 to 30% too narrow, by our tests."], "values": {"host_band_gap_eV": 5.22, "p_type_limit_above_valence_band_eV": 2.13, "n_type_limit_below_conduction_band_eV": 0.61, "growth_for_these_limits": "the one that needs the least gas"}, "structure": {"cell": {"a": 6.451, "c": 29.738}, "sites": [["Y", "12c", 0, 0, 0.1635], ["C", "18e", 0.2926, 0, 0.25], ["N", "36f", 0.0065, 0.4143, 0.9553]], "relaxed_in": "r²SCAN", "starting_structure": "a calculated one from the Materials Project"}, "ground_state": {"method": "r²SCAN", "program": "our DFT code", "energy_above_hull_meV_per_atom": 7, "magnetic_order": "none"}, "notes_on_the_results": {"notes": ["Aligned by the mean electrostatic potential, HSE06's valence-band top lies 0.50 eV below r²SCAN's, and its conduction-band bottom 0.30 eV above r²SCAN's, whose gap is 4.42 eV with the supercell's settings. The chemical potentials are bounded by the crystal's competing phases, calculated in our DFT code with r²SCAN at 0 K, and by N₂ at 1000 K and 1 bar, with free energies from CODATA and the NIST-JANAF tables. Any lower form of its own formula is ignored.", "p-type limit: 2.13 eV, counted from the valence-band top into the gap. With the Fermi level there, interstitial Y (3+) costs nothing. This is with chemical potentials, counted from the elements at 0 K, of −3.33 eV for Y, 0.00 eV for C and −0.59 eV for N, in equilibrium with elemental C and solid YN from the Materials Project. By these energies the crystal can't form from N₂ at 1000 K and 1 bar (−1.03 eV for N), so the growth that needs the least of that gas is taken, whether or not it is the best. For p-type doping it is usually the worst.", "In that growth, with the Fermi level at the valence-band top, the formation energies, in the order in which the donors would pin it, are −6.39 eV for interstitial Y (3+), −3.21 eV for interstitial Y (2+, spin 1/2), −5.72 eV for Y on N (4+), −2.47 eV for the CN₂ vacancy (2+), −3.70 eV for Y on N (3+, spin 1/2), −0.81 eV for the N vacancy (+), −0.97 eV for Y on N (2+), −0.51 eV for interstitial C (4+), 0.32 eV for interstitial C (3+, spin 1/2), 0.30 eV for N on C (+), 0.60 eV for the CN₂ vacancy (+, spin 1/2), 2.16 eV for interstitial N (3+), 0.91 eV for interstitial N (+), 2.38 eV for interstitial N (2+, spin 1/2), 2.29 eV for Y on N (+, spin 1/2), 11.74 eV for N on Y (4+), 9.54 eV for N on Y (3+, spin 1/2), 8.97 eV for N on Y (2+, spin 1) and 9.36 eV for N on Y (+, spin 1/2). Where a defect costs more at a greater charge, by these energies it never takes that charge with the Fermi level in the gap. For a lower form of interstitial N (+) and a lower form of interstitial N (3+) there is only a rough estimate from PBEsol, by which each would pin the Fermi level later. Interstitial Y (3+) has 6 N at 2.42 Å.", "n-type limit: 0.61 eV, counted from the conduction-band bottom into the gap. With the Fermi level there, the Y vacancy (3−) costs nothing. This is in the same growth.", "In that growth, with the Fermi level at the conduction-band bottom, the formation energies, in the order in which the acceptors would pin it, are −1.82 eV for the Y vacancy (3−), 0.41 eV for interstitial N (3−), 0.82 eV for N on Y (6−), 0.16 eV for C on N (−), 1.13 eV for N on Y (5−, spin 1/2), 1.11 eV for the C vacancy (4−), 0.79 eV for interstitial N (2−, spin 1/2), 1.39 eV for the C vacancy (3−, spin 1/2), 1.53 eV for the N vacancy (3−), 2.15 eV for N on Y (4−), 1.51 eV for the Y vacancy (2−, spin 1/2), 3.21 eV for Y on N (4−), 1.68 eV for the N vacancy (2−, spin 1/2), 2.57 eV for N on Y (3−, spin 1/2), 3.04 eV for Y on N (3−, spin 1/2), 1.10 eV for interstitial N (−), 3.93 eV for Y on N (2−), 2.01 eV for the N vacancy (−, spin 1) and 4.49 eV for Y on N (−, spin 1/2). Where a defect costs more at a greater charge, by these energies it never takes that charge with the Fermi level in the gap. For N on Y (2−) and a lower form of N on Y (4−) there is only a rough estimate from PBEsol, by which each would pin the Fermi level later. Around the Y vacancy (3−), its 6 nearest N (at first 2.34 to 2.39 Å away) move by 0.2 to 0.6 Å outwards.", "HSE06 often falls short in a gap this wide. DD-RSH-CAM, a hybrid whose exact exchange follows the crystal's screening in r²SCAN, puts the band edges 6.7 eV apart, by our DFT code and without spin–orbit coupling. With its edges in place of HSE06's, the same defects would give a p-type limit of 2.98 eV and an n-type limit of 1.27 eV. In our tests on four oxides and nitrides, published n-type limits lay within about 0.2 eV of DD-RSH-CAM's, and three p-type ones between the two hybrids'.", "The N vacancy (3+), the N vacancy (2+), Y on N (6+) and Y on N (5+) are left out, since each doesn't hold that charge here, and takes electrons from the valence band or from distant atoms. Whether a defect holds a charge was tested only in PBEsol or r²SCAN, so a state that is left out might be held with the Fermi level between r²SCAN's band edge and HSE06's. A hole or an electron in a wide orbital that is made of a band's own states is taken to move with that band's edge from r²SCAN to HSE06. The formation energies above include that change, which is 2.00 eV for N on Y (4+) and 0.50 eV for N on Y (3+, spin 1/2).", "The remaining notes are on the crystal's structure and ground state.", "The crystal lies 7 meV per atom above another structure of this formula, one built by analogy with a form of Tm₂C₃N₆, in space group C2/m."]}, "run_times": {"this_property": ["Our DFT code, r²SCAN single point (22 atoms, 36 k-points): 7 s on 4 vCPUs (AMD EPYC).", "Our DFT code, HSE06 single point with band energies (22 atoms, 25 k-points, bands at 4 k-points): 77 s on 16 vCPUs (AMD EPYC).", "Our DFT code, r²SCAN single point with band energies (22 atoms, 64 k-points, bands at 4 k-points): 10 s on 4 vCPUs (AMD EPYC).", "Our DFT code, r²SCAN DFPT Γ-point phonons, permittivity and Born charges with their ground state (22 atoms, 36 k-points, further k-points of its own for the field's response): 47 s on 16 vCPUs (Intel Xeon).", "pydefect, finite-size charge corrections, 113 runs: 2 to 4 s each on 4 vCPUs, summing to 4.2 min.", "Our DFT code, r²SCAN DFPT permittivity and Born charges with their ground state (22 atoms, 36 k-points, further k-points of its own for the field's response): 16 s on 16 vCPUs (AMD EPYC).", "Our DFT code, RPA@r²SCAN dielectric matrix at one q-point with its ground state (22 atoms, 4 k-points, 1,491 empty bands, 150 eV screening cutoff): 36 s on 16 vCPUs (AMD EPYC).", "Our DFT code, DD-RSH-CAM single point (22 atoms, 25 k-points): 44 s on 16 vCPUs (AMD EPYC).", "Our DFT code, DD-RSH-CAM's screened stand-in single point with band energies (22 atoms, 25 k-points, bands at 4 k-points): 71 s on 16 vCPUs (AMD EPYC).", "Its runs, timed or not, include those on the perfect crystal, and any on an element, but not those behind its hull of competing phases."]}}